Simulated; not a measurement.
{"formula": "C34H18O20Sr5", "space_group": "P-1", "property": "relaxed structure and formation energy", "method": {"name": "r²SCAN+rVV10", "program": "dft", "known_error": "On molecular and organic crystals with hydrogen in our tests, none with a Hubbard U, it put 14 formation energies 0.1 eV per atom below their measured enthalpies, and made volumes 5% too small, on average. Its competing phases and elements may have used any of our builds. Put on one zero, their energies agreed within 0.13 meV per atom in nine of ten, but about one magnetic run in fifty ended in another state."}, "notes": ["The hull is built from a list of measured and predicted phases of these elements, in the same method. Most of those were relaxed by a learned potential and then loosely by DFT, which in a few left the potential's cell as it was.", "The formation energy leaves out zero-point energy, which matters with so much hydrogen.", "An organic compound can lie far above the hull and still keep, since its bonds change only over high barriers.", "The groups are judged by their atoms' distances, and leave out bonds to metals.", "A label such as Sr1 counts that element's sites, in the structure's order.", "Our list of phases has no other structure of this formula, so none was compared.", "The gap in r²SCAN+rVV10 is typically 20 to 30% too narrow, by our tests."], "values": {"formation_energy_eV_per_atom": -0.892, "energy_above_hull_meV_per_atom": 165, "cohesive_energy_eV_per_atom": 5.71, "band_gap_eV": 3.79, "gap_is_direct": true, "least_direct_gap_eV": 3.79, "density_g_per_cm3": 2.33, "volume_Å3_per_atom": 10.95, "magnetic_order": "none", "covalent_groups_of_non_metals_per_formula_unit": {"C8H4O4": 4, "CHO2": 2}, "dimensions_of_bonding": 2, "is_polar": false, "nearest_neighbours_Å": {"H–C": 1.08, "C–O": 1.25, "C–C": 1.39, "Sr–O": 2.47}, "neighbours": {"Sr1": "12 O at 2.63 to 2.89 Å", "Sr2": "8 O at 2.52 to 2.66 Å", "Sr3": "9 O at 2.47 to 2.88 Å", "H1, H2, H3, H4, H5, H6, H7, H8 and H9": "1 C at 1.08 to 1.11 Å", "C1, C3, C5, C6, C12, C13, C14 and C17": "1 H at 1.08 to 1.09 Å and 2 C at 1.39 to 1.40 Å (C–C–C 120 to 121°)", "C2, C8, C10 and C11": "2 O at 1.25 to 1.28 Å (122 to 124° apart) and 1 C at 1.49 to 1.50 Å", "C4, C7, C15 and C16": "3 C at 1.39 to 1.50 Å", "C9": "1 H at 1.11 Å and 2 O at 1.25 and 1.27 Å (O–C–O 124°)", "O1, O2, O7, O8 and O10": "1 C at 1.25 to 1.27 Å and 2 Sr at 2.47 to 2.70 Å", "O3, O5, O6 and O9": "1 C at 1.27 to 1.28 Å and 3 Sr at 2.52 to 2.89 Å", "O4": "1 C at 1.25 Å and 1 Sr at 2.55 Å"}, "shortest_distances_of_other_pairs_Å": {"Sr–C": 2.91, "Sr–Sr": 3.97}, "lowest_mixture_of_other_formulas": [{"formula": "C", "share_of_atoms": 0.369}, {"formula": "SrCO3", "space_group": "Pnma", "share_of_atoms": 0.278, "formation_energy_eV_per_atom": -2.512, "structure_is_from": "the Materials Project"}, {"formula": "Sr(OH)2·8H2O", "space_group": "P4/ncc", "share_of_atoms": 0.269, "formation_energy_eV_per_atom": -1.251, "structure_is_from": "the Materials Project"}, {"formula": "CH4", "space_group": "I-43m", "share_of_atoms": 0.084, "formation_energy_eV_per_atom": -0.258, "structure_is_from": "the Materials Project"}], "energy_above_that_mixture_meV_per_atom": 165}, "structure": {"cell": {"a": 6.954, "b": 10.148, "c": 12.322, "alpha": 91.33, "beta": 89.66, "gamma": 104.2}, "sites": [["Sr", "1a", 0, 0, 0], ["Sr", "2i", 0.1247, 0.3787, 0.1169], ["Sr", "2i", 0.4315, 0.7898, 0.0553], ["H", "2i", -0.0242, 0.1832, 0.6701], ["H", "2i", 0.0758, 0.3114, 0.4973], ["H", "2i", 0.1111, 0.8757, 0.6317], ["H", "2i", 0.1901, 0.1529, 0.3756], ["H", "2i", 0.2644, 0.8266, 0.4574], ["H", "2i", 0.3052, 0.5359, 0.5063], ["H", "2i", 0.3699, 0.6419, 0.3557], ["H", "2i", 0.4303, 0.641, 0.6842], ["H", "2i", 0.3846, 0.1855, 0.5471], ["C", "2i", 0.0724, 0.285, 0.6711], ["C", "2i", 0.0831, 0.2616, 0.8699], ["C", "2i", 0.1298, 0.3547, 0.5759], ["C", "2i", 0.1406, 0.344, 0.7714], ["C", "2i", 0.2594, 0.4827, 0.5807], ["C", "2i", 0.2649, 0.8706, 0.6285], ["C", "2i", 0.2681, 0.4745, 0.7765], ["C", "2i", 0.2797, 0.92, 0.8279], ["C", "2i", 0.2963, 0.5719, 0.2898], ["C", "2i", 0.31, 0.1015, 0.1758], ["C", "2i", 0.3273, 0.5507, 0.8817], ["C", "2i", 0.3288, 0.5417, 0.6803], ["C", "2i", 0.3508, 0.8426, 0.5315], ["C", "2i", 0.3418, 0.1439, 0.3763], ["C", "2i", 0.3757, 0.892, 0.7238], ["C", "2i", 0.4262, 0.1151, 0.2782], ["C", "2i", 0.4519, 0.1642, 0.4712], ["O", "2i", 0.0888, 0.8146, 0.1245], ["O", "2i", 0.1521, 0.1408, 0.1759], ["O", "2i", 0.1918, 0.5473, 0.9528], ["O", "2i", 0.1948, 0.457, 0.3138], ["O", "2i", 0.205, 0.8214, 0.8887], ["O", "2i", 0.2115, 0.2677, 0.9442], ["O", "2i", 0.2736, 0.0406, 0.848], ["O", "2i", 0.3235, 0.6153, 0.1938], ["O", "2i", 0.3738, 0.0515, 0.091], ["O", "2i", 0.5008, 0.6222, 0.8942]], "relaxed_in": "r²SCAN+rVV10", "before_relaxation": {"source": "a measured one from the Crystallography Open Database", "space_group": "P-1", "cell": {"a": 7.029, "b": 10.289, "c": 12.544, "alpha": 91.36, "beta": 90.41, "gamma": 105}, "sites": [["Sr", "1a", 0, 0, 0], ["Sr", "2i", 0.1328, 0.3789, 0.1138], ["Sr", "2i", 0.4287, 0.7899, 0.0548], ["H", "2i", 0.0037, 0.1909, 0.6713], ["H", "2i", 0.0972, 0.3042, 0.5157], ["H", "2i", 0.1279, 0.8744, 0.6357], ["H", "2i", 0.2242, 0.1489, 0.3701], ["H", "2i", 0.2678, 0.8316, 0.4769], ["H", "2i", 0.2977, 0.5208, 0.524], ["H", "2i", 0.3463, 0.6374, 0.34], ["H", "2i", 0.4044, 0.6236, 0.6864], ["H", "2i", 0.4083, 0.1788, 0.5265], ["C", "2i", 0.0836, 0.2784, 0.6747], ["C", "2i", 0.0869, 0.2604, 0.8709], ["C", "2i", 0.1398, 0.3458, 0.5813], ["C", "2i", 0.1445, 0.3394, 0.7729], ["C", "2i", 0.2593, 0.475, 0.5864], ["C", "2i", 0.2587, 0.8707, 0.6348], ["C", "2i", 0.2651, 0.4711, 0.7778], ["C", "2i", 0.2747, 0.9182, 0.8307], ["C", "2i", 0.2927, 0.5772, 0.2845], ["C", "2i", 0.3164, 0.1025, 0.1717], ["C", "2i", 0.3213, 0.5489, 0.8819], ["C", "2i", 0.3223, 0.5367, 0.6839], ["C", "2i", 0.3424, 0.8447, 0.5397], ["C", "2i", 0.354, 0.1431, 0.3689], ["C", "2i", 0.369, 0.8913, 0.7283], ["C", "2i", 0.4353, 0.1157, 0.2734], ["C", "2i", 0.4644, 0.1618, 0.4624], ["O", "2i", 0.085, 0.8124, 0.1219], ["O", "2i", 0.1628, 0.1432, 0.1721], ["O", "2i", 0.1849, 0.5451, 0.9494], ["O", "2i", 0.1941, 0.4615, 0.3078], ["O", "2i", 0.1994, 0.8205, 0.8893], ["O", "2i", 0.2162, 0.2676, 0.9442], ["O", "2i", 0.2714, 0.0371, 0.8513], ["O", "2i", 0.3233, 0.6166, 0.1901], ["O", "2i", 0.3754, 0.0516, 0.089], ["O", "2i", 0.4928, 0.62, 0.8967]]}}, "measured": ["Measured at 295 K: a = 7.029 Å, b = 10.289 Å, c = 12.544 Å, α = 91.36°, β = 90.41° and γ = 105.00° (Cheng et al., Acta Crystallographica E, 2011; COD 2232838). The relaxed volume is 3.8% smaller. In the measured cell, the relaxed fractional coordinates put every atom but H within 0.15 Å of its measured place, and every H within 0.33 Å. A measured place of H is often rough, above all where it was found with X-rays, which hardly see H and put it too near the atom that it is bonded to."], "notes_on_the_results": {"notes": ["DFT reaches this structure both by itself and after a learned potential has taken the relaxation's first steps. No distortion of lower symmetry was looked for, except any that an order of spins or orbitals brings, so the crystal may be unstable against one.", "Through its 12 O, Sr1 shares faces with 6 Sr. Through its 8 O, Sr2 shares a face with 1 Sr, and edges with 4 Sr. Through its 9 O, Sr3 shares faces with 2 Sr, and edges with 4 Sr. That count leaves out C.", "The strongest bonds, judged by their lengths, form layers, and the shortest contact between those is H–H at 2.16 Å. Between atoms other than H it is C–C at 3.27 Å.", "The formation energy is relative to fcc Sr (ferromagnetic in r²SCAN+rVV10, unlike the real metal; the moments lower that metal by about 8 meV per Sr atom), H₂ molecules, graphite and O₂ molecules.", "No moments survive from a start with parallel spins.", "The band gap is direct, at a point near k = (0.1, −0.08, 0.45). The conduction bands are as low at the zone-boundary point k = (0.5, −0.5, 0), to within 0.01 eV. Here k is in the reciprocal axes of the conventional cell."]}, "run_times": {"relaxation_and_ground_state": ["The learned potential PET-MAD, first guess at the structure, which DFT may not use (77 atoms): 79 s on 4 vCPUs (AMD EPYC).", "r²SCAN+rVV10 single point, 2 runs (77 atoms, 12 k-points, spin-polarised): 22 s each on 16 vCPUs (AMD EPYC).", "r²SCAN+rVV10 relaxation, 3 runs (77 atoms): from 25 s (8 k-points, 9 steps) to 36 s (12 k-points, 11 steps) on 16 vCPUs (AMD EPYC), summing to 92 s.", "r²SCAN+rVV10 single point with band energies, 3 runs (77 atoms, 12 k-points): from 17 s (bands at 15 k-points) to 45 s (bands at 83 k-points) on 16 vCPUs (AMD EPYC), summing to 81 s.", "Together these used 63 vCPU-minutes."]}}